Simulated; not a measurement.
{"formula": "CuAlSeS", "space_group": "I2_12_12_1", "property": "point defect", "of": {"defect": "Mg on Al's site"}, "method": {"name": "r²SCAN supercell at one k-point, searched from several starting structures in PBEsol, corrected for its size, and set against HSE06's band edges", "program": "VASP 6.6.1, with our DFT code for the band edges and the permittivity, and pydefect 0.10.1 for the correction", "known_error": "Twenty-four acceptors' levels were 0.26 eV from measured ones on average, and mostly too deep; formation energies were 0.5 eV off for Schottky and Frenkel pairs, nearly all in halides, and a like calculation of neutral oxygen vacancies was 0.8 eV off."}, "notes": ["Charges from +1 to −1 were calculated, in a supercell of 48 atoms whose images lie 10.2 Å apart. There, at one mean-value k-point, away from Γ, VASP relaxed eight defect structures with PBEsol, and then, with r²SCAN, the best at each charge that the defect held. A relaxation stops, often at its first step in the second functional, once it is predicted to gain under 4 meV more in the first or 8 meV in the second, and that gain is counted. One that runs out of steps may have up to 50 meV left. The size correction (after Kumagai and Oba) uses a static permittivity of 8.3 to 8.6 by axis.", "The remaining notes are on the crystal's structure and ground state.", "r²SCAN puts Cu's and Ag's filled d levels too high, so such a compound's gap is typically 0.6 to 1.1 eV too narrow, and can close."], "caution": "Some of these results are doubtful; see the notes after them.", "structure": {"cell": {"a": 5.447, "b": 5.436, "c": 10.765}, "sites": [["Cu", "4c", 0, 0.25, 0.1395], ["Al", "4c", 0, 0.25, 0.6297], ["Se", "4b", 0.25, 0.4978, 0], ["S", "4a", 0.2614, 0, 0.25]], "relaxed_in": "r²SCAN", "starting_structure": "a calculated one from the Materials Project"}, "values": {"host_band_gap_eV": 2.62, "stable_charges": [0, -1], "transition_levels": [{"charges": "0/-1", "above_valence_band_eV": 0.15, "below_conduction_band_eV": 2.47, "kind": "shallow acceptor"}], "formation_energy_with_fermi_level_at_valence_band_top_eV": {"0": 1.18, "-1": 1.33}, "formation_energy_with_fermi_level_in_mid_gap_eV": 0.02, "growth_for_these_energies": {"favours_the_defect": "most", "chemical_potentials_from_elements_at_0_K_eV": {"Mg": -2.62, "Al": -2.26}, "in_equilibrium_with": ["the phases into which the crystal would decompose, in its place", "solid CuAlSe₂ from the Materials Project", "solid MgSe from the Materials Project", "solid Cu₂AlSe₃ from OQMD"]}}, "ground_state": {"method": "r²SCAN", "program": "our DFT code", "energy_above_hull_meV_per_atom": 9, "magnetic_order": "none"}, "notes_on_the_results": {"notes": ["Aligned by the mean electrostatic potential, HSE06's valence-band top lies 0.76 eV below r²SCAN's, and its conduction-band bottom 0.04 eV above r²SCAN's, whose gap is 1.83 eV with the supercell's settings. Unless it is said below, a deep level stays put while those edges move, so its depth changes by that edge's shift.", "The level (0/−1) is shallow: no deeper state of its hole was found by a search that began in PBEsol, and a hydrogen-like model with a calculated band mass of 0.79 free-electron masses binds it by roughly 0.15 eV.", "At a charge of −1, it has 2 S at 2.41 Å and 2 Se at 2.50 Å, where Al had 2 S at 2.28 Å and 2 Se at 2.38 Å.", "These energies put the crystal 9 meV per atom above its competing phases of other formulas, which is within the functional's error, so it is taken as level with them, which narrows the chemical potentials' range or fixes them.", "With the Fermi level less than 1.30 eV below the conduction-band bottom its energy is below zero, so it would form until it had pushed the Fermi level back.", "Only the nearest neighbours are listed, so longer bonds may be left out. HSE06 often makes so wide a gap too narrow, by a few tenths of an eV or, in the widest, by over 2 eV, so levels may lie further from one edge or both than is given, and one just inside the true gap may be missed. The edges' error also passes into the formation energies of charged states, and of those with a shallow or localised carrier."]}, "run_times": {"this_property": ["Our DFT code, r²SCAN single point (8 atoms, 72 k-points): 6 s on 4 vCPUs (AMD EPYC 9R45).", "Our DFT code, HSE06 single point with band energies (8 atoms, 75 k-points, bands at 3 k-points): 55 s on 16 vCPUs (AMD EPYC).", "Our DFT code, r²SCAN single point with band energies (8 atoms, 128 k-points, bands at 4 k-points): 11 s on 4 vCPUs (AMD EPYC).", "Our DFT code, r²SCAN DFPT Γ-point phonons, permittivity and Born charges with their ground state (8 atoms, 96 k-points, further k-points of its own for the field's response): 32 s on 16 vCPUs (AMD EPYC).", "pydefect, finite-size charge corrections, 7 runs: 2 s each on 4 vCPUs (AMD EPYC), summing to 14 s.", "Its runs, timed or not, include those on the perfect crystal, and any on an element, but not those behind its hull of competing phases."]}}